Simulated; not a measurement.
{"formula": "Cs2NaLi3Sb2", "space_group": "Pm", "property": "Bader charges", "method": {"name": "r²SCAN+rVV10, with Bader's analysis of the density", "program": "our DFT code", "known_error": "In our tests on over 100 crystals, our DFT code's and VASP's mean charges of an element differed by 0.01 e in the median, and by about 0.3 e at most, in perchlorates, where our DFT code's match a calculation with all the electrons."}, "notes": ["A Bader charge is not an oxidation state: in a salt it's usually smaller, and in an alloy it also counts how the atoms share the space.", "Our own script averages the atoms' charges, and gives any maximum of the density on a bond between two like atoms of a non-metal or metalloid to those atoms.", "The values leave out spin–orbit coupling.", "The remaining notes are on the crystal's structure and ground state.", "Without spin–orbit coupling, a narrow gap in r²SCAN+rVV10 of a compound of Sb, Te, Hg or Tl can be too wide as well as too narrow."], "structure": {"cell": {"a": 7.012, "b": 4.934, "c": 7.615, "beta": 91.82}, "sites": [["Cs", "1a", 0, 0, 0], ["Cs", "1b", 0.2099, 0.5, 0.471], ["Na", "1a", 0.4839, 0, 0.7836], ["Li", "1a", 0.5389, 0, 0.1821], ["Li", "1b", 0.6938, 0.5, 0.3153], ["Li", "1b", 0.7073, 0.5, 0.6893], ["Sb", "1a", 0.77, 0, 0.493], ["Sb", "1b", 0.4734, 0.5, 0.0065]], "relaxed_in": "r²SCAN+rVV10", "starting_structure": "a calculated one from the Open Quantum Materials Database"}, "values": {"mean_charges_e": {"Cs": 0.66, "Na": 0.76, "Li": 0.86, "Sb": -2.33}, "mean_basin_volumes_Å3": {"Cs": 46.0, "Na": 11.4, "Li": 4.6, "Sb": 73.0}}, "ground_state": {"method": "r²SCAN+rVV10", "program": "our DFT code", "energy_above_hull_meV_per_atom": 22, "magnetic_order": "none"}, "run_times": {"this_property": ["Our DFT code, r²SCAN+rVV10 single point with Bader charges (8 atoms, 144 k-points): 49 s on 4 vCPUs (Intel Xeon)."]}}